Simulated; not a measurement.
{"formula": "BaSrNi3", "space_group": "P3m1", "property": "Bader charges", "method": {"name": "r²SCAN+rVV10, with Bader's analysis of an all-electron density by linearised augmented plane waves (LAPW), on the structure that was relaxed by PAW", "program": "The DFT code, after a first analysis in the DFT code", "known_error": "LAPW is used since a first analysis by PAW showed a very flat density between the atoms. There a small change of the density can create, remove or multiply the electrons outside the atoms, and the DFT code warns that even a small error or strain can change an atom's charge by over 1 e. We give no figure for LAPW's own error, and these values are for one functional, one volume and one k-mesh, and for its default basis. A larger basis can still change or remove a faint maximum."}, "notes": ["Sites are numbered by element in the order of the structure's list, and are given only where an element's atoms differ by 0.05 e or more.", "A Bader charge is not an oxidation state: in a salt it's usually smaller, and in an alloy it also counts how the atoms share the space.", "Our own script averages the atoms' charges, and gives any maximum of the density on a bond between two like atoms of a non-metal or metalloid to those atoms.", "Electrons between the atoms, as in an electride, count as an atom's unless the density has a maximum there."], "caution": "The crystal's structure or ground state is in some doubt; see the notes after the results.", "values": {"mean_charges_e": {"Ba": 0.82, "Sr": 0.75, "Ni": -0.5}, "charges_of_unlike_sites_e": {"Ni1": -0.55, "Ni2": -0.5, "Ni3": -0.46}, "mean_basin_volumes_Å3": {"Ba": 38.2, "Sr": 38.0, "Ni": 17.1}, "electrons_outside_the_atoms_per_formula_unit": 0.06}, "structure": {"cell": {"a": 4.097, "c": 8.905}, "sites": [["Ba", "1a", 0, 0, 0], ["Sr", "1b", "1/3", "2/3", 0.4537], ["Ni", "1a", 0, 0, 0.6895], ["Ni", "1b", "1/3", "2/3", 0.7598], ["Ni", "1c", "2/3", "1/3", 0.7192]], "relaxed_in": "r²SCAN+rVV10", "starting_structure": "a calculated one from the Open Quantum Materials Database"}, "ground_state": {"method": "r²SCAN+rVV10", "program": "dft", "energy_above_hull_meV_per_atom": 5, "magnetic_order": "ferromagnetic", "kind_of_order_is_decided_in_this_method": false}, "notes_on_the_results": {"notes": ["The density has maxima away from the nuclei, whose 0.06 electrons per formula unit belong to no atom.", "The cell's one such maximum is faint: on the way to a nearby nucleus the density falls by only 0.27%. The charges of a formula unit's atoms add up to the electrons outside the atoms, and so depend on it too.", "No other run in this record confirms LAPW's figures.", "The LAPW run was spin-polarised, and its cell of 5 atoms ended with an absolute magnetisation of 1.21 μB, for the first analysis's 1.17.", "The remaining notes are on the crystal's structure and ground state.", "The magnetic order is undecided, since the lowest states are too close to rank with confidence. DFT often gives a metal weak moments that the real one lacks, so this one's may not be real."]}, "run_times": {"this_property": ["r²SCAN+rVV10 single point with Bader charges (5 atoms, 882 k-points, spin-polarised): 50 s on 16 vCPUs (AMD EPYC).", "r²SCAN+rVV10 all-electron LAPW single point with Bader charges (5 atoms, 882 k-points, spin-polarised): 9.1 min on 4 vCPUs (Intel Xeon).", "Together these used 50 vCPU-minutes."]}}